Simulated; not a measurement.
{"formula": "Na3OsN3", "space_group": "Cmcm", "property": "orbital make-up of the electronic states", "method": {"name": "r²SCAN, with Löwdin's projections of the states", "program": "our DFT code", "known_error": "In our tests on 61 crystals, our DFT code and VASP agreed within 0.05 eV on a centre and 1 point on a share nine times in ten, but another choice of orbitals often changes a share by 10 to 60% of itself, and typically moves a centre by 0.1 eV, or by 0.3 for an early metal's d and 0.7 for a metal's p."}, "notes": ["Our DFT code projects the states on free atoms' orbitals, made orthogonal by Löwdin's method, and our own script averages over energy, so counts and shares are approximate.", "A shell's centre is the mean energy of the middle 80% of its filled states, over all its element's atoms, and its marks are the means around their 10% and 90% points. Its count includes its share of the bonds, so a formally empty shell has one too.", "What a shell has below the lowest energy that is counted, as in the 2s bands of N, O and F, is left out, so its count can be short.", "Energies are from the valence-band top, and states are counted down to −12 eV. A shell may have gaps between its marks, so its centre is a mean and needn't be a level. Weight in a distant band can pull a mark far out, and the centre too.", "The shares of the highest filled and the lowest empty state are means over any states that are degenerate with them. Those within 0.3 eV can differ, since a flatter band nearby can outweigh that state.", "The rest of the states lies in shells that aren't named, such as most elements' outer s, or in no orbital, as between the atoms. Most metals' empty p shells aren't projected on, so their neighbours' counts and shares take in part of that weight.", "These states are calculated without spin–orbit coupling, which would split Os 5d.", "The remaining notes are on the crystal's structure and ground state.", "One of its competing phases is an azide, and r²SCAN makes azides too stable beside N₂. So an azide can seem stable though the real one would release energy by giving off N₂.", "The gap in r²SCAN is typically 20 to 30% too narrow, by our tests."], "structure": {"cell": {"a": 8.359, "b": 10.524, "c": 5.069}, "sites": [["Na", "4c", 0, 0.1029, 0.25], ["Na", "8g", 0.2083, 0.3904, 0.25], ["Os", "4c", 0, 0.7015, 0.25], ["N", "4c", 0, 0.8688, 0.25], ["N", "8g", 0.184, 0.6214, 0.25]], "relaxed_in": "r²SCAN", "starting_structure": "a guess, made by putting other elements into another crystal's structure, and relaxing or resizing it with learned potentials"}, "values": {"filled_shells": {"Os 5d": {"electrons_per_atom": 5.4, "centre_eV": -3.56, "lower_mark_eV": -4.7, "upper_mark_eV": -1.1}, "N 2p": {"electrons_per_atom": 4.1, "centre_eV": -1.98, "lower_mark_eV": -4.4, "upper_mark_eV": -0.3}}, "shares_within_0.3_eV_of_the_valence_band_top_percent": {"N 2p": 96, "Os 5d": 1, "the rest": 3}, "shares_within_0.3_eV_of_the_conduction_band_bottom_percent": {"N 2p": 50, "Os 5d": 43, "the rest": 7}, "shares_of_the_highest_filled_state_percent": {"N 2p": 98, "the rest": 2}, "shares_of_the_lowest_empty_state_percent": {"N 2p": 49, "Os 5d": 44, "the rest": 7}}, "ground_state": {"method": "r²SCAN", "program": "our DFT code", "energy_above_hull_meV_per_atom": 0, "magnetic_order": "none"}, "run_times": {"this_property": ["Our DFT code, r²SCAN single point with density of states (14 atoms, 80 k-points, 891-point k-mesh for the density of states): 21 s on 16 vCPUs (Intel Xeon)."]}}